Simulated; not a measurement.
{"formula": "Sc4FeBi", "space_group": "C2/c", "property": "electric field gradients and quadrupole couplings", "method": {"name": "r²SCAN", "program": "dft", "known_error": "In our tests on 74 crystals, none a known magnet or with a U, 83 quadrupole couplings lay typically 10% from the measured ones, but small ones can be far off, and in four salts with nearly degenerate d orbitals Fe's Mössbauer splittings were mostly 1.6 to 3 times too large."}, "notes": ["The gradients are for atoms at rest. Vzz is the tensor's principal value of largest size. A coupling is the size of eQVzz/h, for the isotope's tabulated quadrupole moment Q (Stone, IAEA, INDC(NDS)-0833, 2021, and for Bi arXiv:2503.19488). A site's number counts its element's sites in the structure's order. The gradients are calculated with harder PAW data than usual, which can change the gradients at elements other than Bi by about a tenth.", "Spin–orbit coupling is left out, which can move the gradients at and beside Bi. In our tests it moved some heavy elements' by next to nothing, and Bi's in Bi₂Se₃ by over half.", "The gradients are those of the magnetic state, whose order, uneven filling of the orbitals or slight distortion can give a site a gradient or an asymmetry that the structure's symmetry forbids. Where it makes a site's atoms differ, the largest is given. An NQR line leaves out the hyperfine field of that order, which would split it.", "The remaining notes are on the crystal's structure and ground state.", "r²SCAN puts the magnetic metals Cr, Fe and Co too low in energy beside many of their compounds, so one that has been made can seem unstable, most of all where that element is among its competing phases.", "r²SCAN can give a metal moments that are too large, or that the real one lacks, and can choose the wrong order."], "caution": "Some of these results are doubtful; see the notes after them.", "values": {"sites": {"Sc1": {"Vzz_1e21_V_per_m2": 2.45, "asymmetry": 0.83, "isotope": "45Sc", "quadrupole_coupling_size_MHz": 13.0, "highest_NQR_line_MHz": 2.58}, "Sc2": {"Vzz_1e21_V_per_m2": -1.43, "asymmetry": 0.99, "isotope": "45Sc", "quadrupole_coupling_size_MHz": 7.63, "highest_NQR_line_MHz": 1.46}, "Fe": {"Vzz_1e21_V_per_m2": -2.52, "asymmetry": 0.58}, "Bi": {"Vzz_1e21_V_per_m2": 26.4, "asymmetry": 0.28, "Vzz_axis": "at 66° to its shortest bond (to Sc)", "isotope": "209Bi", "quadrupole_coupling_size_MHz": 269, "highest_NQR_line_MHz": 44.5}}}, "structure": {"cell": {"a": 8.355, "b": 12.643, "c": 5.585, "beta": 112.22}, "sites": [["Sc", "8f", 0.106, 0.1666, 0.0643], ["Sc", "8f", 0.2258, 0.4268, 0.3555], ["Fe", "4e", 0, 0.9996, 0.25], ["Bi", "4e", 0, 0.6276, 0.25]], "relaxed_in": "r²SCAN", "starting_structure": "a calculated one from the Alexandria database"}, "ground_state": {"method": "r²SCAN", "program": "dft", "energy_above_hull_meV_per_atom": 62, "magnetic_order": "ferrimagnetic"}, "notes_on_the_results": {"notes": ["By Löwdin's projections, Bi's p orbital along the axis of Vzz holds 1.35 electrons, and the two across it 1.39 each on average. These counts move charge from anions to cations, so they compare only between sites with like neighbours, and to about 0.03 electron. In our tests an imbalance of under 0.2 electron followed the gradient poorly.", "At Sc1, Sc2 and Fe, a coarser mesh of k-points may change the gradient by up to a quarter, or by 0.04 × 10²¹ V/m² where it is small.", "Where the asymmetry is near 1, Vzz's sign and axis say little."]}, "run_times": {"this_property": ["r²SCAN single point with electric field gradients, 2 runs (12 atoms, spin-polarised, 800 eV cutoff): 2.5 min (320 k-points) and 6.8 min (768 k-points) on 16 vCPUs (AMD EPYC).", "r²SCAN single point (12 atoms, 320 k-points, spin-polarised): 91 s on 16 vCPUs (AMD EPYC).", "Together these used 2.9 vCPU-hours."]}}